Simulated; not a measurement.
{"formula": "CuMnAsO6", "space_group": "P-31c", "property": "magnetic moments under pressure", "method": {"name": "r²SCAN+U (U = 1.7 eV on Mn), from cells of slightly less and more volume with the shape and atoms relaxed, at 0 K", "program": "dft", "known_error": "In our tests of r²SCAN on three strongly magnetic metals, the net moment's fall with pressure was within 12% of the measured one in two of them, but three times too small in YFe₂, and in 29 crystals whose d ln m/d ln V was 1 or more, another meta-GGA found no magnetic order in half, and typically differed by a factor of two in the rest."}, "notes": ["The remaining notes are on the crystal's structure and ground state.", "r²SCAN binds monovalent Cu in oxides too weakly against divalent Cu and the metal, by about 0.1 eV for each Cu atom in our test against measurement. So it makes Cu₂O unstable against CuO and Cu, though the real one is stable.", "r²SCAN+U can choose the wrong magnetic order, or give one to a crystal that really has none."], "caution": "The crystal's structure or ground state is in some doubt; see the notes after the results.", "structure": {"cell": {"a": 4.793, "c": 8.555}, "sites": [["Cu", "2b", 0, 0, 0], ["Mn", "2c", "1/3", "2/3", 0.25], ["As", "2d", "2/3", "1/3", 0.25], ["O", "12i", 0.0079, 0.3594, 0.6314]], "relaxed_in": "r²SCAN+U (U = 1.7 eV on Mn)", "starting_structure": "a calculated one from the Alexandria database"}, "values": {"log_moment_slope_with_log_volume": 0.37, "hydrostatic_bulk_modulus_GPa": 172}, "ground_state": {"method": "r²SCAN+U", "program": "dft", "energy_above_hull_meV_per_atom": 66, "magnetic_order": "ferrimagnetic"}, "notes_on_the_results": {"notes": ["With 2% less and more volume (steps of 0.02 in ln V), and the shape and atoms relaxed, in the same magnetic order, the pressure changes by +3.64 and −3.25 GPa, which is a bulk modulus of 172 GPa. Each 1% of volume changes a by 0.25% and c by 0.49%.", "The integral of the spin density's size, which is 0.55 μB per atom, changes by −0.72% when squeezed and by +0.76% when stretched, so d ln m/d ln V is 0.37. The net moment doesn't change.", "The remaining notes are on the crystal's structure and ground state.", "The Cu and Mn ions lie on a symmetry axis and, by a rough count from the net moment, may have their d level partly filled, and no run started from a Jahn–Teller distortion that alternates from ion to ion. So r²SCAN+U could have missed a gap that needs such a distortion, or an order of the orbitals or charges.", "The crystal comes out as a metal with its U, which suits insulators: a U favours moments, and an order of charges or orbitals that would open a gap can be missed."]}, "run_times": {"this_property": ["r²SCAN+U relaxation in a fixed cell, 5 runs (18 atoms, 600 k-points, spin-polarised): from 16 s (3 steps) to 65 s (4 steps) on 16 vCPUs, summing to 2.8 min."]}}